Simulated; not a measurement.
{"formula": "C13H8BrClFNO", "space_group": "P-1", "property": "refractive index and optical absorption", "method": {"name": "r²SCAN+rVV10 by independent particles, moved to HSE06's gap, without excitons, local fields, phonons or spin–orbit coupling", "program": "dft", "known_error": "In our tests on three crystals of molecules or rare-gas atoms the refractive index was 6 to 9% too high, partly because their relaxed cells are denser than the measured ones."}, "notes": ["Local fields, which are strong in a molecule or a molecular ion, would lower the index most along its bonds, and can halve the birefringence, though they hardly changed a carbonate's.", "The onsets rest on HSE06's gap, which is too narrow in such crystals, and leave out excitons, which lower a real edge and so take back much of that error, or reverse it. In our two tests, that gap lay 0.3 and 0.4 eV above the measured edge of absorption.", "Coordinates of k are in the reciprocal axes of the conventional cell.", "The remaining notes are on the crystal's structure and ground state.", "In a crystal of molecules, the gap in r²SCAN+rVV10 was typically 35 to 45% narrower than by G₀W₀ in our tests."], "values": {"refractive_index_at_long_wavelengths": 1.91, "electronic_permittivity": 3.73, "refractive_index_at_589_nm": 2.04, "refractive_index_at_589_nm_by_polarisation": {"at 37° from a": 1.57, "at 33° from b": 2.04, "at 47° from c": 2.52}, "birefringence_at_long_wavelengths": 0.7, "birefringence_at_589_nm": 0.949, "abbe_number": 6.5, "onset_of_direct_absorption_at_1_per_μm_eV": 3.04, "onset_above_band_gap_eV": 0.05, "onset_of_direct_absorption_at_10_per_μm_eV": 3.04, "direct_absorption_at_589_nm_per_μm": 0, "efficiency_of_an_ideal_solar_cell_0.5_μm_thick_by_direct_absorption_percent": 4.0}, "structure": {"cell": {"a": 8.007, "b": 8.548, "c": 10.685, "alpha": 68.55, "beta": 68.58, "gamma": 62.59}, "sites": [["C", "2i", -0.0037, 0.3179, 0.4259], ["C", "2i", 0.047, 0.6638, 0.7921], ["C", "2i", 0.0784, 0.1572, 0.2157], ["C", "2i", 0.0856, 0.5849, 0.6863], ["C", "2i", 0.126, 0.1375, 0.4325], ["C", "2i", 0.1702, 0.0545, 0.3251], ["C", "2i", 0.2141, 0.0371, 0.5485], ["C", "2i", 0.3476, 0.5223, 0.2367], ["C", "2i", 0.35, 0.4446, 0.1427], ["C", "2i", 0.4323, 0.8444, 0.7616], ["C", "2i", 0.436, 0.7725, 0.6614], ["C", "2i", 0.4547, 0.4119, 0.3351], ["C", "2i", 0.4599, 0.2641, 0.1402], ["H", "2i", 0.0376, 0.6205, 0.4909], ["H", "2i", 0.1147, 0.5867, 0.8783], ["H", "2i", 0.1671, 0.1065, 0.6306], ["H", "2i", 0.2647, 0.6654, 0.2326], ["H", "2i", 0.3419, 0.8408, 0.4159], ["H", "2i", 0.3498, 0.9865, 0.7617], ["H", "2i", 0.4545, 0.4677, 0.4113], ["H", "2i", 0.4589, 0.21, 0.0633], ["O", "2i", 0.2942, 0.8846, 0.3275], ["N", "2i", 0.3415, 0.8737, 0.5534], ["Br", "2i", 0.1282, 0.0456, 0.0756], ["Cl", "2i", 0.241, 0.359, 0.6988], ["F", "2i", 0.2403, 0.5488, 0.05]], "relaxed_in": "r²SCAN+rVV10", "starting_structure": "a measured one from the Crystallography Open Database"}, "ground_state": {"method": "r²SCAN+rVV10", "program": "dft", "energy_above_hull_meV_per_atom": 312, "magnetic_order": "none"}, "notes_on_the_results": {"notes": ["Every transition is moved up by 0.67 eV, which makes the least direct gap 3.04 eV, as in HSE06. The band gap in HSE06 is 2.99 eV, and without phonons nothing is absorbed between the two.", "The transition across r²SCAN+rVV10's least direct gap, at a point near k = (−0.12, 0.45, 0.09), is weak: its Kane energy 2|p|²/m is 0.46 eV, as a mean over polarisations. The first transition at that point whose mean Kane energy is 1 eV or more lies 1.11 eV higher. But absorption is strong just above that gap, so the transition across the least direct gap doesn't describe the edge.", "Some polarisation reaches 1 per μm at 3.04 eV, and at 3.46 eV all of them do, a spread of 0.43 eV. The first polarisation lies at 40° from c and the last at 58° from a, 65° apart. In between, the strongest absorption falls back to 0.02 per μm, at 3.30 eV.", "Up to 10 eV, the mean ε₂, smoothed by 0.1 eV, has 5 peaks, of which the lowest in energy and the most prominent are 5.8 at 3.1 eV, 3.5 at 3.7 eV, 3.1 at 5.4 eV and 3.3 at 6.2 eV.", "The mean indices, the absorption, its onsets and the efficiency are from n and k averaged over the three principal polarisations, whose permittivities are the eigenvalues of the complex tensor. The electronic permittivity is the mean of those eigenvalues in the static limit, and so needn't be the mean index squared.", "Sunlight (AM1.5G) offers 1.9 mA/cm² above the band gap of 2.99 eV, of which a film 500 nm thick on a mirror, with no reflection at its front, absorbs 1.6. With only the radiative loss of a perfect absorber with that gap, a film's efficiency would be 4.0%.", "At photon energies where a polarisation has a negative ε₁ and an ε₂ under 0.05, it reflects light and hardly absorbs it, so its k counts as zero in the absorption, the onsets and the efficiency.", "The remaining notes are on the crystal's structure and ground state.", "Its volume ends 7% smaller than in the measured structure from which it began. The calculation leaves out thermal and zero-point expansion."]}, "run_times": {"this_property": ["HSE06 single point with band energies (52 atoms, 3×3×3 k-mesh, bands at 9 k-points): 41 s on 32 vCPUs (Intel Xeon).", "r²SCAN+rVV10 single point with independent-particle optics (52 atoms, 32 k-points, 227 bands, k·p interpolation between the k-points): 36 s on 16 vCPUs (AMD EPYC).", "r²SCAN+rVV10 single point with independent-particle optics (52 atoms, 32 k-points, 1 k-point for the optics, 70 empty bands): 29 s on 16 vCPUs (AMD EPYC).", "Together these used 39 vCPU-minutes."]}}